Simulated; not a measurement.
{"material": "amorphous SiO₂/largely crystalline HfO₂ with an oxide layer of 75% Na and 25% Ti", "family": "dipole layers between amorphous silica and largely crystalline hafnia", "design": {"dopant": "Ti", "codopant": "Na", "share": 75}, "added_cations_1e14_per_cm2": {"Na": 5.44, "Ti": 1.81}, "method": "Learned potentials made this structure. NEP89 quenched the two films, and PET-MAD relaxed them, and then, with every mass set to 25 u, melted the middle of the stack at 5000 K, held it at 3200 K for 4.5 ps, cooled it to 1400 K in 9 ps and then to 100 K, and relaxed it. r²SCAN at 500 eV (PAW, Γ point, dipole correction) then relaxed it for up to 12 steps, towards 0.12 eV/Å. Atoms tagged 0 stayed where the potentials put them, and those tagged 2 moved as one body. The undoped stacks' and crystalline oxides' values were calculated beforehand in the DFT code, with the same PAW files. A threshold shift is the vacuum step of a blank, which is the same stack with a layer of HfO₂, less this stack's.", "check_against_measurements": "This method missed its check: for six elements, differences between mean shifts were 0.32 V off, where 0.25 was allowed and predicting no change gives 0.44. That supports a large change's direction, and not its size. The other quantities are unchecked. No measured shift was compared for Na. Measured with Ti alone, in other stacks: about +0.25 V for 1 nm of its oxide (Maeng et al., Applied Physics Letters 96, 082905, 2010).", "limits": "There is no silicon channel, gate metal or fixed charge, and the layer was put at the interface by hand. The potentials have no explicit long-range electrostatics. PET-MAD's energies favour large dipoles more than r²SCAN's do, so it probably exaggerates differences between layers. The slab's free faces can set its gap. The melt's height is fixed by an assumed volume for each oxide, which the added thickness mostly repeats.", "note": "This is one small glass. Its step scatters from glass to glass by 0.6 to 1.2 V, depending on the layer, so only the mean of many is a prediction. A state's shares are as the DFT code divides it among the atoms, and another division would give other shares.", "zero_of_the_shifts": "The blank only adds HfO₂ to HfO₂, which should shift nothing, yet its vacuum step lies 0.26 ± 0.05 V from that of the stack with no layer, for an unknown cause. So the zero of these shifts is unsure by about that much, and those from the blank were mostly more negative than the measured ones.", "threshold_shift_of_all_cells_V": {"mean": -1.309, "standard_error": 0.075, "cells": 128, "mean_from_the_stack_with_no_layer": -1.045}, "r2SCAN": {"vacuum_step_hafnia_less_silica_eV": -0.771, "slab_gap_eV": 3.862, "highest_filled_state_shares": {"O": 0.93, "Si": 0.05, "Hf": 0.0, "Na": 0.01, "Ti": 0.01}, "lowest_empty_state_shares": {"O": 0.21, "Si": 0.02, "Hf": 0.01, "Na": 0.0, "Ti": 0.76}, "threshold_shift_V": -0.644, "largest_force_left_eV_per_angstrom": 0.06, "dopants": {"Na": {"effective_coordination_number": 3.98, "oxygen_bond_angstrom": 2.393, "share_of_its_oxygens_on_Si": 0.6, "share_of_its_oxygens_on_Hf": 0.56}, "Ti": {"effective_coordination_number": 3.88, "oxygen_bond_angstrom": 1.843, "share_of_its_oxygens_on_Si": 0.33, "share_of_its_oxygens_on_Hf": 0.56}}, "Si_O_Si_bridges": 42, "oxygens_on_one_Si": 13, "O_O_bonds": 0}, "structure_from_the_learned_potentials": {"cell_angstrom": [10.5, 10.5, 28.0], "elements": "O O O O O Si Si O Si Si Si O Si Si O O O Si O Si Si O O Si Si Si O O O O O Si O O O O O O O O Si O O O Si O O O O O O O O Si O O O Si Si O Si Si Si O Si O Si O O O O O Hf O O O Hf O Hf O O O O O O O Hf O O O Hf Hf O O O O Hf O O O O O O Hf Hf O Hf O Hf O O Hf O O Hf Hf O O Hf O Hf O Hf O Hf O Hf O O Hf O Hf O O Hf O O O O O O O Hf Hf Na O Ti Ti O Na O Na O O Na O O Na Na", "tags": "101011000000111100101101001100010011001110100001010111001011010010110110211222221212112212212221212111111112222111222112211211122212121221211211111111111111111", "positions_angstrom": [[10.036, 7.274, 10.494], [6.463, 9.793, 5.085], [10.337, 5.371, 12.386], [7.145, 3.904, 5.466], [9.992, 2.011, 15.546], [9.372, 0.731, 8.848], [5.062, 9.721, 5.923], [4.737, 3.018, 6.009], [2.286, 0.317, 6.002], [1.471, 7.931, 7.271], [6.609, 5.971, 8.358], [3.157, 4.156, 7.739], [3.959, 6.472, 13.133], [10.415, 5.689, 10.799], [1.38, 8.157, 8.88], [4.946, 5.627, 12.145], [5.326, 6.929, 7.983], [5.747, 4.28, 6.2], [3.165, 7.591, 12.232], [3.699, 2.698, 7.199], [0.358, 8.624, 10.077], [5.297, 3.418, 10.626], [3.79, 0.089, 5.366], [6.234, 7.138, 15.213], [8.681, 3.822, 6.034], [6.807, 9.943, 8.352], [9.927, 9.879, 9.578], [5.282, 9.275, 12.264], [4.597, 8.189, 5.813], [6.177, 4.528, 7.751], [0.676, 4.201, 8.378], [4.224, 2.306, 9.985], [8.748, 3.639, 7.653], [8.982, 10.395, 5.146], [1.429, 5.394, 10.308], [6.428, 5.768, 9.97], [1.889, 9.407, 6.714], [8.011, 6.479, 7.637], [9.708, 2.146, 9.598], [7.734, 0.725, 8.811], [2.312, 4.417, 9.221], [4.516, 2.015, 8.418], [4.766, 7.17, 14.378], [9.978, 0.842, 7.362], [9.97, 1.032, 5.746], [5.452, 10.163, 7.462], [8.366, 7.775, 5.323], [2.732, 2.991, 10.055], [2.732, 6.909, 7.019], [1.302, 9.14, 11.274], [0.962, 0.732, 5.138], [8.978, 2.369, 19.082], [4.541, 0.888, 10.706], [1.989, 8.69, 12.7], [9.45, 2.54, 5.387], [2.49, 1.681, 6.876], [6.892, 0.61, 11.989], [7.912, 9.303, 5.664], [5.744, 10.34, 11.156], [6.218, 9.458, 9.794], [9.066, 6.73, 6.378], [5.063, 5.054, 10.619], [4.341, 6.862, 6.674], [4.889, 5.607, 5.769], [9.342, 0.524, 15.502], [9.337, 5.275, 5.696], [9.79, 3.654, 8.897], [2.47, 9.779, 13.694], [0.046, 7.358, 6.708], [3.742, 5.397, 9.772], [9.311, 4.675, 10.095], [7.828, 9.237, 7.298], [9.544, 9.411, 21.375], [6.411, 7.764, 16.763], [1.376, 2.475, 19.094], [0.156, 0.662, 21.096], [6.875, 7.661, 22.466], [5.724, 2.411, 22.905], [4.284, 2.409, 21.386], [2.916, 9.403, 22.848], [9.287, 9.389, 19.216], [0.472, 5.912, 22.911], [9.166, 4.265, 17.228], [5.724, 5.915, 22.905], [0.081, 5.838, 15.304], [6.198, 0.98, 17.891], [6.876, 4.162, 22.471], [2.914, 5.906, 22.859], [6.773, 6.02, 18.835], [0.157, 4.16, 21.099], [9.541, 2.412, 21.378], [2.672, 7.657, 18.767], [2.878, 0.66, 20.9], [5.404, 4.159, 21.09], [2.915, 2.402, 22.864], [0.89, 7.695, 13.458], [9.542, 5.912, 21.374], [6.341, 3.743, 17.839], [0.472, 2.409, 22.915], [4.047, 7.631, 17.307], [6.746, 9.25, 18.832], [5.375, 9.829, 15.421], [2.757, 5.573, 13.789], [5.208, 9.559, 17.435], [0.119, 5.917, 17.384], [5.464, 2.384, 15.577], [0.104, 9.335, 17.525], [5.405, 7.658, 21.08], [4.287, 5.908, 21.385], [2.882, 7.647, 20.9], [8.163, 2.415, 22.843], [7.949, 7.646, 18.69], [8.866, 0.339, 17.108], [4.052, 5.848, 19.248], [1.624, 7.657, 22.485], [1.622, 4.156, 22.491], [8.132, 4.161, 20.886], [1.529, 9.374, 19.008], [5.255, 5.695, 17.516], [8.132, 0.666, 20.886], [6.872, 0.662, 22.469], [1.53, 5.921, 18.896], [2.567, 0.73, 18.81], [8.163, 9.412, 22.836], [2.636, 4.114, 18.774], [3.936, 2.412, 19.24], [7.849, 0.491, 18.816], [2.879, 4.149, 20.907], [0.473, 9.409, 22.912], [4.289, 9.408, 21.377], [1.013, 0.728, 17.385], [1.624, 0.657, 22.487], [1.209, 4.1, 17.179], [0.16, 7.662, 21.091], [7.965, 4.298, 18.801], [5.724, 9.411, 22.899], [8.164, 5.915, 22.838], [4.031, 9.469, 19.212], [8.134, 7.659, 20.884], [9.268, 7.634, 17.198], [9.315, 5.945, 19.206], [5.402, 0.661, 21.084], [10.498, 2.554, 17.501], [6.487, 9.858, 13.833], [7.602, 2.529, 11.049], [3.75, 0.692, 17.163], [5.004, 2.382, 17.174], [0.932, 5.91, 13.766], [3.931, 4.169, 17.195], [7.436, 3.596, 15.465], [1.311, 7.709, 17.105], [2.93, 8.319, 15.402], [10.406, 9.797, 15.47], [8.133, 0.329, 14.483], [9.424, 7.917, 14.74], [6.32, 5.581, 15.653], [7.225, 7.98, 14.234], [3.674, 7.762, 9.977], [2.057, 0.816, 15.167]]}, "structure_after_r2SCAN": {"cell_angstrom": [10.5, 10.5, 28.0], "elements": "O O O O O Si Si O Si Si Si O Si Si O O O Si O Si Si O O Si Si Si O O O O O Si O O O O O O O O Si O O O Si O O O O O O O O Si O O O Si Si O Si Si Si O Si O Si O O O O O Hf O O O Hf O Hf O O O O O O O Hf O O O Hf Hf O O O O Hf O O O O O O Hf Hf O Hf O Hf O O Hf O O Hf Hf O O Hf O Hf O Hf O Hf O Hf O O Hf O Hf O O Hf O O O O O O O Hf Hf Na O Ti Ti O Na O Na O O Na O O Na Na", "tags": "101011000000111100101101001100010011001110100001010111001011010010110110211222221212112212212221212111111112222111222112211211122212121221211211111111111111111", "positions_angstrom": [[10.012, 7.29, 10.462], [6.463, 9.793, 5.085], [10.323, 5.356, 12.331], [7.145, 3.904, 5.466], [9.958, 2.014, 15.36], [9.36, 0.74, 8.843], [5.062, 9.721, 5.923], [4.737, 3.018, 6.009], [2.286, 0.317, 6.002], [1.471, 7.931, 7.271], [6.609, 5.971, 8.358], [3.157, 4.156, 7.739], [3.936, 6.461, 13.092], [10.404, 5.709, 10.759], [1.372, 8.17, 8.87], [4.944, 5.617, 12.125], [5.326, 6.929, 7.983], [5.747, 4.28, 6.2], [3.14, 7.561, 12.168], [3.699, 2.698, 7.199], [0.341, 8.633, 10.055], [5.278, 3.406, 10.614], [3.79, 0.089, 5.366], [6.19, 7.226, 15.149], [8.681, 3.822, 6.034], [6.807, 9.943, 8.352], [9.902, 9.884, 9.568], [5.218, 9.264, 12.186], [4.597, 8.189, 5.813], [6.177, 4.528, 7.751], [0.676, 4.201, 8.378], [4.191, 2.307, 9.979], [8.748, 3.639, 7.653], [8.982, 10.395, 5.146], [1.422, 5.44, 10.262], [6.428, 5.759, 9.964], [1.889, 9.407, 6.714], [8.011, 6.479, 7.637], [9.703, 2.153, 9.595], [7.723, 0.737, 8.796], [2.303, 4.423, 9.212], [4.516, 2.015, 8.418], [4.727, 7.205, 14.31], [9.978, 0.842, 7.362], [9.97, 1.032, 5.746], [5.452, 10.163, 7.462], [8.366, 7.775, 5.323], [2.703, 2.996, 10.047], [2.732, 6.909, 7.019], [1.288, 9.156, 11.24], [0.962, 0.732, 5.138], [8.859, 2.359, 18.928], [4.46, 0.87, 10.672], [1.982, 8.674, 12.647], [9.45, 2.54, 5.387], [2.49, 1.681, 6.876], [6.824, 0.632, 11.908], [7.912, 9.303, 5.664], [5.683, 10.34, 11.101], [6.203, 9.444, 9.769], [9.066, 6.73, 6.378], [5.06, 5.044, 10.603], [4.341, 6.862, 6.674], [4.889, 5.607, 5.769], [9.282, 0.539, 15.335], [9.337, 5.275, 5.696], [9.79, 3.657, 8.891], [2.478, 9.784, 13.609], [0.046, 7.358, 6.708], [3.74, 5.392, 9.758], [9.298, 4.699, 10.056], [7.828, 9.237, 7.298], [9.39, 9.386, 21.202], [6.438, 7.913, 16.657], [1.24, 2.438, 18.938], [0.003, 0.636, 20.922], [6.721, 7.635, 22.292], [5.57, 2.386, 22.732], [4.131, 2.384, 21.212], [2.762, 9.377, 22.674], [9.174, 9.383, 19.025], [0.318, 5.886, 22.738], [9.044, 4.235, 17.06], [5.571, 5.889, 22.732], [-0.01, 5.81, 15.177], [6.126, 0.955, 17.688], [6.722, 4.136, 22.298], [2.761, 5.88, 22.686], [6.647, 6.008, 18.642], [0.003, 4.134, 20.925], [9.387, 2.386, 21.204], [2.575, 7.62, 18.583], [2.725, 0.634, 20.727], [5.25, 4.134, 20.916], [2.762, 2.376, 22.691], [0.892, 7.678, 13.406], [9.389, 5.886, 21.2], [6.218, 3.71, 17.685], [0.318, 2.383, 22.742], [4.016, 7.544, 17.161], [6.637, 9.273, 18.759], [5.265, 9.795, 15.292], [2.755, 5.547, 13.75], [5.149, 9.576, 17.327], [-0.002, 5.898, 17.252], [5.384, 2.394, 15.39], [0.014, 9.31, 17.35], [5.252, 7.632, 20.906], [4.133, 5.882, 21.211], [2.728, 7.622, 20.726], [8.009, 2.39, 22.67], [7.812, 7.649, 18.494], [8.816, 0.385, 16.949], [3.911, 5.789, 19.082], [1.47, 7.631, 22.311], [1.468, 4.131, 22.318], [7.978, 4.136, 20.713], [1.418, 9.341, 18.835], [5.105, 5.614, 17.374], [7.978, 0.64, 20.712], [6.719, 0.636, 22.295], [1.404, 5.901, 18.744], [2.452, 0.702, 18.635], [8.009, 9.386, 22.662], [2.494, 4.072, 18.613], [3.811, 2.383, 19.068], [7.768, 0.482, 18.653], [2.726, 4.124, 20.734], [0.319, 9.384, 22.739], [4.135, 9.382, 21.204], [0.941, 0.706, 17.206], [1.47, 0.632, 22.313], [1.086, 4.072, 17.031], [0.006, 7.636, 20.917], [7.84, 4.288, 18.632], [5.57, 9.386, 22.725], [8.01, 5.89, 22.664], [3.906, 9.442, 19.023], [7.98, 7.634, 20.71], [9.192, 7.618, 17.034], [9.175, 5.929, 19.027], [5.248, 0.636, 20.91], [10.376, 2.523, 17.342], [6.412, 9.873, 13.748], [7.581, 2.527, 11.019], [3.664, 0.68, 16.994], [4.901, 2.344, 16.982], [0.925, 5.888, 13.706], [3.798, 4.105, 17.024], [7.344, 3.652, 15.339], [1.242, 7.683, 16.93], [2.916, 8.371, 15.319], [10.308, 9.784, 15.293], [8.038, 0.385, 14.357], [9.377, 7.879, 14.578], [6.273, 5.67, 15.598], [7.182, 8.012, 14.128], [3.681, 7.758, 9.948], [2.027, 0.864, 15.023]]}, "run_times": ["melt and quench of 2 cells with the learned potential PET-MAD, 64 runs (159 atoms): 2,550 to 6,234 s each on 4 vCPUs (AMD EPYC, Intel Xeon).", "r²SCAN relaxation, 128 runs (159 atoms): 99 to 938 s each on 16 vCPUs (AMD EPYC, Intel Xeon).", "HSE06 single point, 4 runs (159 atoms): 542 to 815 s each on 16 vCPUs (AMD EPYC, Intel Xeon)."]}